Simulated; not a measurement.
{"formula": "NiRh5Ga4", "space_group": "P4/mmm", "property": "plasma frequency and Fermi velocity", "method": {"name": "r²SCAN", "program": "The DFT code and BoltzTraP2 26.3.1", "known_error": "In our tests on 28 metals, its plasma frequencies missed the measured ones by 13% in the median and were mostly too high, most of all in the magnets Fe and FeSn, at 1.7 and 2.6 times the measured."}, "notes": ["BoltzTraP2 interpolated the bands from 2530 irreducible k-points. The sums over the Fermi surface are at 300 K, without spin–orbit coupling. The plasma frequency is Drude's, unscreened. All electrons are taken to have one mean free path λ, which isn't calculated. Correlations that make electrons heavier are left out.", "These are the figures of the magnetic order that is given, and can change much with that order.", "The remaining notes are on the crystal's structure and ground state.", "r²SCAN can give a metal moments that are too large, or that the real one lacks, and can choose the wrong order."], "caution": "The crystal's structure or ground state is in some doubt; see the notes after the results.", "structure": {"cell": {"a": 2.997, "c": 14.822}, "sites": [["Ni", "1a", 0, 0, 0], ["Rh", "1d", 0.5, 0.5, 0.5], ["Rh", "2h", 0.5, 0.5, 0.0981], ["Rh", "2h", 0.5, 0.5, 0.2992], ["Ga", "2g", 0, 0, 0.1928], ["Ga", "2g", 0, 0, 0.3979]], "relaxed_in": "r²SCAN", "starting_structure": "a calculated one from the Alexandria database"}, "values": {"plasma_frequency_eV": 3.89, "rms_fermi_velocity_1e5_m_per_s": 4.63, "resistivity_times_mean_free_path_1e-16_ohm_m2": 19.6, "lowest_plasma_frequency_eV": 3.41, "highest_plasma_frequency_eV": 4.1, "resistivity_times_mean_free_path_along_best_axis_1e-16_ohm_m2": 16.6, "resistivity_times_mean_free_path_along_worst_axis_1e-16_ohm_m2": 30.9, "spin_polarisation_of_current_percent": 39}, "ground_state": {"method": "r²SCAN", "program": "dft", "energy_above_hull_meV_per_atom": 38, "magnetic_order": "ferromagnetic", "kind_of_order_is_decided_in_this_method": false}, "notes_on_the_results": {"notes": ["The plasma frequency is 4.10 eV in the ab plane and 3.41 along c, with a root mean square of 3.89.", "The resistivity times λ is 16.6 × 10⁻¹⁶ Ω m² in the ab plane and 30.9 along c, with a harmonic mean of 19.6.", "The mean plasma frequency is 3.24 eV for the majority spin and 2.14 eV for the minority spin, which add in squares. In these sums the two spins have 0.10 and 0.26 states per eV and atom, with root-mean-square velocities of 7.50 and 2.98 × 10⁵ m/s. With one relaxation time, the current's spin polarisation is 39%, in favour of the majority spin.", "The remaining notes are on the crystal's structure and ground state.", "The magnetic order is undecided, since the lowest states are too close to rank with confidence."]}, "run_times": {"this_property": ["r²SCAN single point with band energies, 14 runs (10 atoms, 784 k-points, spin-polarised): from 15 s (bands at 156 k-points) to 46 s (bands at 476 k-points) on 16 vCPUs, summing to 8.2 min.", "BoltzTraP2, band interpolation and Boltzmann transport, 5 runs (10 atoms): from 20 s (25 bands, 387 irreducible k-points) to 78 s (25 bands, 2,530 irreducible k-points) on 4 vCPUs (AMD EPYC), summing to 2.8 min.", "Together these used 2.4 vCPU-hours."]}}